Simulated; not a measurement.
{"film": "amorphous InGaZnO₄ (cooled at 3 K/ps)", "defect": "one added H", "method": "Plane-wave PAW DFT in VASP 6.6.1, with the potentials In_d, Ga_d_GW, Zn, O and H, at 450 eV, in a periodic amorphous cell of about 72 metal atoms, made self-consistent at the one k-point (¼, ¼, ¼). Each run begins with a rough one in PBEsol, which in a charged cell gives a BRMIX warning, as it starts from neutral atoms. Every run is a single point at a structure that r²SCAN relaxed in our DFT code, in a cell that a learned potential had quenched. A defect's structure is a minimum from a search about one site. It needn't be the lowest there, nor its charge the stable one. The cell has one defect for about 100 O, and a uniform background cancels any charge. Its O are matched to the perfect film's by the least movement, which also names any vacant site, and a distance from the defect is from the nearest of that site and its H. r²SCAN and LAK are meta-GGAs, and HSE06 is a screened hybrid. A shift is a core electron's binding energy, as XPS sees it, less its element's mean in the perfect cell. An initial-state shift has no hole, and is that of the depth of r²SCAN's 1s level, for the metals too. A shift with the hole comes from the cost in total energy of taking an electron from one atom's O 1s, In 3d, Ga 2p or Zn 2p shell and out of the cell, while the valence electrons relax, without spin, and the atoms and the other core electrons are held. That cost less the 1s level's depth is set against its mean over eight O, or two atoms of that metal, drawn at random from the perfect cell, and the difference is added to the initial-state shift. A defect's cell is aligned with the perfect one on the levels of the half of the atoms that lie furthest from the defect. The atoms described are any hydroxyl's O, the nearest metal to any H on metal and, where electrons are trapped, the nearby metal or pair of metals whose spheres gain most s electrons in r²SCAN. Beside an H, those must also match the metals that hold the electrons in our DFT code. If that leaves no O or no metal, the most changed one is added, which is that within 4 Å whose 1s level the defect moves most, up or down. In, Ga and Zn count as bonded to O within 2.65, 2.35 and 2.5 Å, and to H within 2.45, 2.2 and 2.25, and H to O within 1.3.", "film's_making": "The film is modelled by 8 cubic, periodic and stoichiometric cells of 168 atoms, with no surface and no hydrogen of their own. A learned potential cooled each from a melt, at 3 K/ps from 1,900 to 700 K, at no pressure. r²SCAN relaxed the cells to zero pressure, though a cube keeps a shear stress of about 1 GPa, and aged them: it put a vacancy (neutral, and +2) or a proton at each O, or a hydride beside each metal atom, relaxed, undid that and relaxed again, and kept any form that was over 0.04 eV lower with no O–O or metal–metal bond. A wider search can still find lower ones. A sputtered or ALD film isn't made so, and its structure may differ.", "known_errors": "An initial-state shift can have the wrong sign beside a defect: in our first 450 or so defects, r²SCAN's hole added 0.4 to 1.0 eV at a hydroxyl, and took 0.3 to 1.0 eV from a metal with trapped electrons, 0.2 ± 0.1 from a hydride's metal and 0.1 ± 0.2 from an O beside a vacancy. Beside a charged defect that was alone, with no free carriers, the shifts would be roughly 0.2 eV higher for each positive charge and lower for each negative one, which can be 100% of them, and that isn't added. The few drawn atoms leave the zero of the shifts with a hole unsure by about 0.04 eV, or 8% of a shift of 0.5 eV. In five defects' cells, a cutoff of 600 eV or four k-points moved r²SCAN's shifts by at most 0.01 eV, or 2% of their mean size. Between gases, such shifts were within about 5% of those of PySCF with all electrons, though each metal had only two or three gases. No larger cell was tried, and no second code has repeated a film.", "lab_check": "Against hydroxyls' measured O 1s shifts in eight crystalline hydroxides and oxyhydroxides, r²SCAN's were 14% (0.16 eV) off on average, mostly too small, which passes our bar of 25%. LAK's and HSE06's were 12% off. In amorphous InGaZnO₄, ZnGa₂O₄ and ZnAl₂O₄, seven separations of O 1s from a metal's line, less the same in that metal's own oxide, were 92% (0.23 eV) off in r²SCAN, which misses that bar, though the sources themselves scatter by 0.1 to 0.3 eV. The shifts of metal–metal bonds in GaSe and InSe had the right sign and were 33% too small, but are too few for a test. No shift at a vacancy or a hydride was checked.", "series": "XPS shifts: added H atoms in amorphous InGaZnO₄ (cooled at 3 K/ps)", "cell": {"name": "cell 4, site 108", "atoms_with_no_defect": "In24 Ga24 Zn24 O96", "side_Å": 12.76, "film's_density_g/cm³": 5.88}, "charge": "+1", "hydrogen_is": "a hydroxyl", "atoms_within_4_Å_of_the_defect_or_described_below,_by_their_numbers_in_this_cell,_xyz_in_Å": "H 168: 0.00 0.00 0.00; O 108: 0.55 -0.69 0.45; O 124: -1.31 0.81 -0.79; Ga 37: 0.27 -0.38 2.27; Zn 67: -0.02 0.92 -2.24; Zn 69: 0.34 -2.49 -0.38; Ga 35: -2.41 -0.68 -0.54; O 122: 1.89 1.19 -1.73; O 137: -1.04 0.84 2.62; O 97: -1.67 -2.48 -0.78; O 167: -0.23 -0.97 -2.93; Zn 56: -1.91 2.60 -0.33; O 146: 1.33 2.70 1.45; O 113: -3.11 -0.78 1.10; O 85: -0.48 -2.00 2.80; In 17: 2.70 2.29 -0.04; O 75: 2.75 -1.92 -1.33; Zn 66: -2.90 0.89 2.04; O 144: 1.59 0.05 3.45; Ga 25: 3.21 -0.20 -2.07; Zn 68: -2.32 -2.20 2.20; O 105: 3.87 0.56 -0.23; O 96: -3.10 -0.98 -2.23", "atoms": [{"line": "O 1s of atom 108", "is": "a hydroxyl's O", "neighbours_(and_how_many_O_each_metal_has)": "Ga at 1.87 Å (4 O), Zn at 2.00 Å (4 O); H at 0.989 Å", "from_the_defect_Å": 0.99, "in_the_perfect_film": "Ga at 1.85 Å (4 O), Zn at 2.03 Å (4 O), Zn at 2.07 Å (4 O), Zn at 2.09 Å (4 O)", "moved_from_there_Å": 0.32, "initial-state_shift_in_r²SCAN_eV": 0.78, "of_which_the_change_from_the_perfect_film_eV": 0.49, "shift_with_the_hole_eV": {"r²SCAN": 1.5, "LAK": 1.64, "HSE06": 1.52}}, {"line": "Zn 2p of atom 67", "is": "the most changed metal within 4 Å", "neighbours": "O at 1.95, 1.99, 2.03 and 2.04 Å; nearest metal Zn at 2.95 Å", "from_the_defect_Å": 2.43, "in_the_perfect_film": "O at 1.90, 1.94, 2.04 and 2.07 Å; nearest metal Zn at 3.08 Å", "moved_from_there_Å": 1.18, "initial-state_shift_in_r²SCAN_eV": 0.41, "of_which_the_change_from_the_perfect_film_eV": 0.32, "shift_with_the_hole_eV": {"r²SCAN": 0.44, "LAK": 0.41, "HSE06": 0.48}}], "other_atoms_within_4_Å": {"columns": "the atom (and its neighbours), its distance from the defect in Å, its initial-state shift in r²SCAN, and the change in that from the perfect film, in eV", "rows": ["O 124 (GaZn2) 1.73 0.29 0.42", "Ga 37 (4 O) 2.32 -0.30 -0.04", "Zn 69 (4 O) 2.54 0.29 -0.02", "Ga 35 (4 O) 2.56 0.21 0.07", "O 122 (InGaZn2) 2.82 0.31 -0.20", "O 137 (Ga2Zn) 2.94 -0.45 -0.06", "O 97 (Ga3Zn) 3.09 0.52 -0.04", "O 167 (Ga2Zn) 3.10 0.66 0.17", "Zn 56 (4 O) 3.24 -0.34 0.12", "O 146 (In2Ga) 3.35 0.22 -0.02", "O 113 (GaZn2) 3.39 -0.07 -0.01", "O 85 (GaZn3) 3.48 0.08 -0.04", "In 17 (5 O) 3.54 0.48 -0.02", "O 75 (Ga2Zn) 3.61 0.15 0.11", "Zn 66 (4 O) 3.66 -0.53 -0.02", "O 144 (In2Ga) 3.80 -0.41 -0.04", "Ga 25 (5 O) 3.82 -0.04 -0.05", "Zn 68 (4 O) 3.88 -0.28 -0.04", "O 105 (In2GaZn) 3.92 -0.15 -0.08", "O 96 (Ga3) 3.94 0.32 -0.02"]}, "initial-state_shifts_in_r²SCAN_of_the_cell's_95_O_other_than_a_hydroxyl's": {"mean_change_from_the_perfect_film_of_the_12_within_4_Å_eV": 0.01, "greatest_eV": {"here": 0.85, "at_the_same_sites_in_the_perfect_film": 0.93}, "number_over_+0.8_eV": {"here": 2, "at_the_same_sites_in_the_perfect_film": 2}}, "rough_addition_to_the_shifts_beside_the_defect_if_it_were_alone,_with_no_background_or_free_carriers,_as_a_point_charge_in_the_film's_calculated_static_permittivity_eV": 0.2, "mean_seconds_for_one_hole_on_16_vCPUs,_with_the_last_two_starting_from_r²SCAN's_orbitals": {"the start in PBEsol": 239, "r²SCAN": 432, "LAK": 452, "HSE06": 2934}, "run_times": ["r²SCAN ground state, with core levels and field gradients, in VASP, 2 runs (168 to 169 atoms): 456 to 926 s each on 16 vCPUs (AMD EPYC, Intel Xeon).", "single points with a core hole in r²SCAN, then LAK, then HSE06, in VASP, 2 runs (169 atoms): 3,349 to 4,768 s each on 16 vCPUs (AMD EPYC, Intel Xeon).", "LAK ground state, with core levels and field gradients, in VASP (169 atoms): 818 s on 16 vCPUs (AMD EPYC).", "HSE06 ground state, with core levels and field gradients, in VASP (169 atoms): 2,720 s on 16 vCPUs (AMD EPYC)."]}